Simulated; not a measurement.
{"material": "amorphous Si₆₂Al₂₆Li₁₂ oxide", "nominal_atomic_percent": {"Al": 9.67, "Li": 4.46, "O": 62.83, "Si": 23.05}, "how_its_cells_were_made": "The learned potential PET-MAD-S 1.6 cooled 6 melts of about 100 atoms (starting temperature 4200 to 4500 K) at 120 K/ps, with its pressure corrected to DFT's, to 45% of their starting temperature, and then to 300 K in a few ps. VASP, in r²SCAN+rVV10 without spin, then relaxed each glass's atoms and volume at 0 K. Springs kept the hot anions from pairing. So fast a quench leaves more disorder than a real glass has, and the composition may really crystallise or unmix.", "cell": "Number 4 of 6. One cell's values scatter about the glass's.", "atoms_in_the_cell": {"Al": 9, "Li": 5, "O": 62, "Si": 23}, "structure": {"method": "A learned potential's quench, last relaxed in r²SCAN+rVV10 by our DFT code.", "cubic_cell_side_angstrom": 11.227, "positions_angstrom": {"Al": [[6.5, 0.03, 3.81], [1.89, 6.71, 1.24], [9.11, 6.57, 11.08], [11.05, 10.89, 9.58], [5.93, 10.1, 9.35], [2.3, 4.86, 5.2], [6.34, 6.59, 4.32], [5.05, 7.94, 7.0], [6.8, 3.03, 0.36]], "Li": [[4.5, 4.53, 2.3], [0.21, 4.96, 3.2], [1.83, 6.42, 7.79], [2.44, 10.62, 10.28], [8.84, 9.15, 10.78]], "O": [[2.99, 0.5, 7.01], [7.82, 7.36, 3.91], [1.79, 7.21, 10.82], [6.21, 5.83, 9.19], [10.31, 7.82, 10.99], [5.11, 10.42, 4.18], [4.28, 6.4, 7.14], [0.52, 7.76, 8.74], [1.06, 11.14, 5.18], [7.19, 11.14, 8.78], [2.37, 9.64, 8.48], [5.35, 7.93, 5.09], [0.75, 5.4, 1.45], [6.38, 9.98, 11.06], [2.97, 8.92, 4.45], [1.61, 8.17, 6.6], [7.77, 3.65, 1.62], [2.06, 6.46, 4.61], [0.78, 1.5, 3.12], [4.78, 8.42, 2.51], [1.03, 2.18, 6.49], [7.32, 1.01, 4.88], [8.83, 2.98, 3.95], [1.63, 3.88, 3.89], [3.94, 4.4, 5.42], [1.33, 8.11, 2.1], [9.87, 0.66, 4.51], [10.37, 3.46, 1.84], [6.63, 3.41, 9.95], [4.38, 10.89, 9.19], [2.88, 1.7, 4.69], [9.94, 5.04, 10.93], [8.89, 2.0, 9.09], [7.27, 1.21, 11.16], [4.51, 9.57, 6.92], [8.99, 2.25, 6.47], [10.63, 3.62, 7.98], [6.31, 5.53, 5.66], [3.06, 2.04, 10.84], [8.16, 6.63, 1.31], [5.7, 6.02, 2.76], [0.32, 8.43, 4.49], [7.94, 7.5, 10.11], [1.43, 4.79, 6.74], [11.13, 10.2, 7.93], [11.15, 10.31, 2.81], [7.03, 11.15, 2.2], [0.73, 9.7, 10.54], [5.8, 8.34, 8.83], [9.38, 5.36, 3.19], [5.17, 3.17, 0.99], [0.75, 3.29, 11.07], [1.92, 3.22, 8.76], [3.1, 2.42, 2.2], [9.4, 10.97, 10.22], [9.94, 7.96, 2.55], [5.54, 7.22, 0.17], [3.53, 6.21, 1.56], [0.95, 0.97, 9.78], [8.07, 4.26, 7.98], [5.44, 4.0, 7.6], [4.8, 0.62, 0.95]], "Si": [[6.59, 4.35, 8.68], [0.08, 0.26, 3.91], [9.13, 3.05, 7.86], [2.08, 2.39, 3.45], [3.6, 10.49, 7.84], [8.79, 6.86, 2.76], [11.05, 4.35, 0.62], [1.64, 2.37, 10.11], [4.01, 2.06, 0.91], [6.33, 0.04, 0.77], [4.98, 5.06, 6.45], [8.75, 1.73, 4.97], [0.08, 8.7, 2.9], [6.37, 7.22, 9.98], [0.94, 3.45, 7.49], [1.77, 7.97, 4.99], [0.54, 8.1, 10.37], [4.93, 7.0, 1.69], [4.52, 8.94, 4.05], [2.0, 1.04, 5.88], [8.19, 0.71, 9.73], [0.99, 9.03, 7.83], [9.0, 3.85, 2.61]]}}, "density": {"method": "The volume that VASP's r²SCAN+rVV10 gave after the learned potential's quench.", "known_error": "It was 4% from the measured density (root mean square) in 45 oxide glasses and dense films.", "g_per_cm3": 2.25}, "thermal_conductivity": {"method": "Calculated by the harmonic theory of Allen and Feldman, in r²SCAN+rVV10 without spin, by our plane-wave PAW DFT code. That relaxed the cell's atoms again at its volume, to 0.003 eV/Å, and found its force constants by perturbation theory, at 500 eV and Γ. They were interpolated to 4×4×4 wavevectors, with the long-ranged forces of the Born charges. A mode's diffusivity sums its couplings to the others by the heat flux, and we gave that sum's delta function a Gaussian's standard deviation of 1.5 meV, which is four spacings of the lower half of the modes. The modes have Bose–Einstein statistics, and the structure is frozen at every temperature. Anharmonicity, the long free paths of sound waves, any electrons' heat and a film's interfaces are left out.", "known_error": "It usually reads low, and it failed its check on films. For about 55 bulk oxide glasses at room temperature, it gave a median 0.8 of the measured value, and 0.65 to 1.1 for eight in ten. About a quarter of those were measured as diffusivities, which we multiplied by our own heat capacities. For 19 oxide and nitride films the median was 0.8 too, but that range was 0.5 to 1.6, and it predicted the changes between one laboratory's films no better than assuming none. In–Zn and In–Ga–Zn oxides read 0.45 to 0.75, and no oxide of Hf or Zr could be checked. Other temperatures are nearly unchecked, and the cold values can be much lower still, as Si₃N₄'s was at 100 K.", "cautions": ["Some of these results are doubtful; see the notes after them."], "at_300_k_w_per_m_k": 0.991, "along_x_y_and_z_at_300_k_w_per_m_k": [1.02, 0.963, 0.992], "by_temperature_w_per_m_k": {"100 K": 0.501, "150 K": 0.691, "200 K": 0.824, "250 K": 0.92, "300 K": 0.991, "400 K": 1.09, "500 K": 1.15, "600 K": 1.19}, "notes_on_the_results": {"cautions": ["In this cell, some interpolated modes away from Γ are imaginary, and are left out."]}}, "dielectric_response": {"method": "Perturbation theory in r²SCAN+rVV10 by our DFT code, on a shifted 2×2×2 mesh, with the ions' part from the harmonic modes at Γ. One soft mode can dominate that part in a cell.", "known_error": "These weren't themselves checked against measurements. In 356 oxide cells both constants were a median 2% above those of a method in VASP, whose static constant erred by about 25% against measured oxides. That one was 1.6 to 1.8 times too high for five of nine films with much La or Zr, and only 0.4 to 0.6 of the four highest measured constants, those of Nb₂O₅, SrTa₂O₆, LaLuO₃ and a bismuth borate.", "electronic_dielectric_constant": 2.21, "static_dielectric_constant": 6.52, "mean_born_charges_e": {"Al": 2.58, "Li": 1.06, "O": -1.63, "Si": 3.15}}, "run_times": ["r²SCAN+rVV10 relaxation, perturbation theory with a field and Allen–Feldman sums in our DFT code (99 atoms): 368 s on 16 vCPUs (AMD EPYC)."]}